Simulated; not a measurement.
{"formula": "CaYAu5Ga2", "space_group": "P4/mmm", "property": "electric field gradients and quadrupole couplings", "method": {"name": "r²SCAN", "program": "dft", "known_error": "In our tests on 74 crystals, 83 quadrupole couplings of various elements lay typically 10% from the measured ones, and within 25% four times in five, though small ones can be far off."}, "notes": ["The gradients are for atoms at rest. Vzz is the tensor's principal value of largest size. A coupling is the size of eQVzz/h, for the isotope's tabulated quadrupole moment Q (Stone, IAEA, INDC(NDS)-0833, 2021). A site's number counts its element's sites in the structure's order. The gradients are calculated with harder PAW data than usual, which can change the gradients at elements other than Au by about a tenth.", "Spin–orbit coupling is left out, which can move the gradients at and beside Au. In our tests it moved some heavy elements' by next to nothing, and Bi's in Bi₂Se₃ by over half."], "caution": "Some of these results are doubtful; see the notes after them.", "structure": {"cell": {"a": 4.451, "c": 8.961}, "sites": [["Ca", "1a", 0, 0, 0], ["Y", "1b", 0, 0, 0.5], ["Au", "1c", 0.5, 0.5, 0], ["Au", "4i", 0, 0.5, 0.2294], ["Ga", "2h", 0.5, 0.5, 0.3656]], "relaxed_in": "r²SCAN", "starting_structure": "a calculated one from the Alexandria database"}, "values": {"sites": {"Ca": {"Vzz_1e21_V_per_m2": 1.37, "asymmetry": 0.0, "isotope": "43Ca", "quadrupole_coupling_size_MHz": 1.35, "highest_NQR_line_MHz": 0.289}, "Y": {"Vzz_1e21_V_per_m2": -1.7, "asymmetry": 0.0}, "Ga": {"Vzz_1e21_V_per_m2": 1.73, "asymmetry": 0.0, "isotope": "69Ga", "quadrupole_coupling_size_MHz": 7.15, "highest_NQR_line_MHz": 3.58}}}, "ground_state": {"method": "r²SCAN", "program": "dft", "energy_above_hull_meV_per_atom": 94, "magnetic_order": "none"}, "notes_on_the_results": {"notes": ["At Au1, a coarser mesh of k-points changes the gradient by 20%.", "By Löwdin's projections, Au1's d orbitals hold 9.69 electrons, and dxy + dx²−y² − (dxz + dyz)/2 − dz² is 0.00, with z along the axis of Vzz; Au2's d orbitals hold 9.65 electrons, and dxy + dx²−y² − (dxz + dyz)/2 − dz² is −0.05, with z along the axis of Vzz. These counts move charge from anions to cations, so they compare only between sites with like neighbours, and to about 0.03 electron. A positive imbalance makes Vzz more positive, but uneven p orbitals, which aren't counted, often outweigh it.", "At Ca, Y and Ga, a coarser mesh of k-points may change the gradient by up to a quarter, or by 0.04 × 10²¹ V/m² where it is small.", "Where the asymmetry is near 1, Vzz's sign and axis say little."]}, "run_times": {"this_property": ["r²SCAN single point with electric field gradients (9 atoms, 2,250 k-points, 800 eV cutoff): 48 s on 16 vCPUs (AMD EPYC).", "r²SCAN single point with electric field gradients (9 atoms, 980 k-points, 800 eV cutoff): 1.7 min on 4 vCPUs (AMD EPYC).", "r²SCAN single point (9 atoms, 486 k-points): 30 s on 4 vCPUs (AMD EPYC).", "Together these used 22 vCPU-minutes."]}}